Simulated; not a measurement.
{"title": "Electromigration barriers: the Ni vacancy on Ni2Al3(10-10)", "crystal": {"formula": "Ni2Al3", "structure": "D513", "space group": "P-3m1 (164)", "r²SCAN conventional cell's edges in Å, and its angles": [4.006, 4.006, 4.866, 90.0, 90.0, 120.0]}, "face": "An ideal cut, bare and relaxed, with no search for a reconstruction or segregation. It has Al outermost. Of this plane's 3 ideal cuts it's the lowest in r²SCAN, at the exact composition. Those cuts are all between whole layers. A face with only part of its top layer wasn't among them, and can be lower.", "method": "Plane-wave PAW DFT, in a periodic slab of 104 atoms, 8.0 Å thick, with its lowest layers held, about 15 Å of vacuum and a dipole correction, at the perfect crystal's lattice at 0 K, with no spin–orbit coupling or zero-point energy. The learned potential PET-MAD proposed the starting structures, and gives none of the values. Structures and vibrations are r²SCAN's, without spin, with 0.25 eV of Gaussian smearing and k-points about 0.25 Å⁻¹ apart. Energies are single points on an interpolated mesh that is twice as fine, extrapolated from 0.15 eV of smearing to none, each with a search for lower electronic and magnetic states at 0.39 Å⁻¹. PBEsol and RPBE take those structures, scaled to their own volumes of the crystal. The smooth cutoff's middle is 480 eV in r²SCAN and 360 eV in the others. The vibrations of form 2 were run separately, in 5 minutes on an H100, and aren't among its listed runs.", "lab_check": "This method missed its lab check. The main method differed from 11 measured barriers of a metal's own adatom, on faces of Al, Cu, Ir, Rh and W, by 22% on average (9 too high), and gave no value for 1 more. Our limit for passing is 20%. Vacancies, formation energies and compounds' faces are unchecked.", "our_tests": "In r²SCAN, on pure metals, larger slabs moved 47 defects' easiest barriers on average by 5% of their mean size (0.29 eV at most, and 8 by over 10%), their formation energies by 10% (0.22 eV, and 22), and 39 activation energies by 4% (0.28 eV, and 7). Denser k-points moved barriers and activation energies by under 1% on average, and δD's prefactor by up to twofold. Compounds' faces weren't tested so. A search can miss a lower form or route. ", "about": "As this defect travels it carries 1 Ni atom the other way. A migration barrier is the highest saddle of the lowest route found on which the defect advances without end, over the lowest form that has the same atoms, which needn't lie on that route. How much it carries depends on its number too, so the activation energy adds its formation energy, with atoms taken from or given to the bulk. That is an effective energy at 300 °C, with the chemical potentials that the bulk's single defects set at the exact composition. δD is its number per area in equilibrium, with its vibrations' entropy, times its diffusion coefficient and an atom's volume, on a terrace with no steps or thermal expansion. Neither δD nor the activation energy is given where it forms for under 0.15 eV in this slab, since a face with so cheap a defect wouldn't stay as it was cut. Rates are from classical harmonic transition-state theory, with the forms in equilibrium with each other, and are poor for barriers under about 0.15 eV. All methods use r²SCAN's vibrations of all the free atoms, in which any mode under 1.0 THz counts as that, but for a saddle's unstable one. Diffusion is that of a walk on the listed hops. A hop with no prefactor of its own takes that of r²SCAN's limiting one, and a form with no vibrations of its own takes the entropy of r²SCAN's lowest. The walk's count of parallel paths can be threefold off. The temperatures stand for a working chip, an accelerated test and the hottest step in making its wiring, at zero pressure. The current's force isn't calculated here. Lengths are in Å, volumes in Å³, charges in e and moments in μB. Directions have three indices. Bader charges are rough, and are left out where the program found their basins unstable. In r²SCAN the Ni vacancy on (10-10) rests at 0 K as Al vacancy and Al on Ni's site, which is 0.08 eV lower, and its barrier counts from there.", "search": {"about": "The potential tried hops of near atoms of either element into an empty site, and of two in a chain where one alone fell back. The defect had to stay within about 5 Å across, with at most three further misplaced atoms or empty sites, and no deeper than 1.6 Å. It sought no saddle over 7 eV. r²SCAN screened the likely hops by single points, and refined the lowest routes by climbing-image elastic bands.", "on the potential": {"forms": 6, "elastic bands": 40}, "in r²SCAN": {"single points": 6, "relaxations": 7, "elastic bands": 9}}, "supercell": [[8.012, -9.7328, 0.0], [8.012, 9.7328, 0.0], [0.0, 0.0, 23.0]], "top layers of the clean face, in r²SCAN": {"Al": {"mean Bader charge": 1.42}, "Ni": {"mean Bader charge": -2.94}}, "forms, with energies over each method's lowest": [{"form": 1, "energy, eV": {"r²SCAN": 0.0, "PBEsol": 0.0, "RPBE": 0.0}, "in r²SCAN": {"parts": [{"part": "Al vacancy", "site's depth under the top": 0.0, "neighbours": {"Al": "1 at 1.68, 1 at 2.73", "Ni": "1 at 2.31, 1 at 2.33"}, "neighbours in the perfect cell": {"Ni": "2 at 2.30, 1 at 2.44", "Al": "1 at 2.70"}, "neighbours' mean Bader charges": {"Al": 0.94, "Ni": -2.69}}, {"part": "Al on Ni's site", "site's depth under the top": 1.1, "neighbours": {"Ni": "1 at 2.49", "Al": "2 at 2.60, 1 at 2.66, 1 at 2.68, 1 at 2.88"}, "Bader charge": 0.17}], "the parts' distances from each other, from an antisite's lattice site": [2.3], "other atoms far off any site, with that distance": [["Al", 0.66]], "structure": {"elements, in order": "Al24Ni16Al40Ni23", "positions": [[2.003, 1.7115, 6.5], [0.0, 0.0, 7.6564], [10.015, -6.5778, 8.8129], [6.009, -3.1549, 6.5], [4.006, -4.8664, 7.6564], [6.009, -1.7114, 8.8129], [6.009, 1.7115, 6.5], [4.006, 0.0, 7.6564], [6.009, 3.155, 8.8129], [6.009, 6.5779, 6.5], [4.006, 4.8664, 7.6564], [14.021, -1.7114, 8.8129], [10.015, -3.1549, 6.5], [8.012, -4.8664, 7.6564], [10.015, -1.7114, 8.8129], [10.015, 1.7115, 6.5], [8.012, 0.0, 7.6564], [10.015, 3.155, 8.8129], [10.015, 6.5779, 6.5], [8.012, 4.8664, 7.6564], [2.003, -1.7114, 8.8129], [14.021, 1.7115, 6.5], [12.018, 0.0, 7.6564], [6.009, -6.5778, 8.8129], [10.015, -5.5775, 6.5], [2.003, 0.7111, 8.8129], [6.009, -0.7111, 6.5], [6.009, -4.1553, 8.8129], [6.009, 4.1553, 6.5], [6.009, 0.7111, 8.8129], [14.021, -0.7111, 6.5], [6.009, 5.5775, 8.8129], [10.015, -0.7111, 6.5], [10.015, -4.1553, 8.8129], [10.015, 4.1553, 6.5], [10.015, 0.7111, 8.8129], [2.003, -0.7111, 6.5], [10.015, 5.5775, 8.8129], [6.009, -5.5775, 6.5], [14.021, 0.7111, 8.8129], [8.017, -8.0281, 9.9495], [2.0057, -0.0207, 11.1249], [7.9652, -6.5752, 12.2332], [2.0161, 1.6616, 13.3659], [8.0207, 9.3999, 14.5176], [4.007, -3.1693, 9.9407], [6.002, -4.8549, 11.1217], [4.011, -1.7308, 12.2011], [5.9999, -3.1164, 13.4286], [12.0095, 4.5342, 14.5075], [3.9958, 1.6933, 9.9372], [6.0109, 0.0335, 11.131], [4.1603, 3.1091, 12.2033], [6.0637, 1.7211, 13.4645], [4.0072, -0.3437, 14.5131], [12.0125, -3.1724, 9.9664], [6.0087, 4.9087, 11.1303], [12.0447, -1.723, 12.2317], [6.0124, 6.5964, 13.4476], [2.4688, 4.2485, 13.9144], [8.0154, -3.1652, 9.9284], [10.0169, -4.8374, 11.143], [7.9738, -1.7058, 12.1872], [9.9755, -3.0046, 13.3625], [8.0066, -4.9838, 14.539], [8.015, 1.7027, 9.945], [10.02, 0.0017, 11.1267], [7.9859, 3.1543, 12.2071], [10.0116, 1.7732, 13.4052], [8.0177, -0.3175, 14.5035], [8.0129, 6.5708, 9.9425], [10.0214, 4.8693, 11.1279], [8.0056, 8.0122, 12.2137], [10.0203, 6.599, 13.4223], [7.9705, 4.5365, 14.5055], [12.0189, 1.6986, 9.9451], [14.026, 0.0167, 11.138], [12.0283, 3.1505, 12.203], [14.0098, 1.7443, 13.4355], [12.0202, -0.2651, 14.5093], [8.0213, -5.5837, 9.9645], [8.0243, -8.9931, 12.3077], [4.0092, -0.7216, 9.948], [4.018, -4.1468, 12.2939], [6.0107, -0.6935, 13.4501], [3.9974, 4.1479, 9.9751], [4.0116, 0.7094, 12.2968], [5.9866, 4.1569, 13.3939], [12.0233, -0.7252, 9.9571], [11.9749, -4.1867, 12.3976], [14.0257, -0.6849, 13.4604], [8.0103, -0.7149, 9.944], [8.016, -4.1381, 12.2724], [10.0211, -0.6395, 13.4466], [8.0112, 4.1533, 9.9496], [8.0247, 0.7247, 12.2851], [10.0033, 4.1852, 13.4386], [8.0111, 9.0239, 9.953], [8.025, 5.6021, 12.2843], [2.0085, -0.724, 13.4529], [12.0193, 4.1487, 9.9413], [12.0206, 0.7312, 12.2887], [6.0343, -5.5447, 13.4565]]}}}, {"form": 2, "energy, eV": {"r²SCAN": 0.08, "PBEsol": 0.0, "RPBE": 0.07}, "in r²SCAN": {"parts": [{"part": "Ni vacancy", "site's depth under the top": 1.1}], "other atoms far off any site, with that distance": [["Al", 0.73], ["Al", 0.71]], "note": "It lies at a hop's highest point, with one unstable vibration, and so isn't counted as a resting form."}}, {"form": 3, "energy, eV": {"r²SCAN": 0.93, "PBEsol": 0.7, "RPBE": 0.7}, "in r²SCAN": {"parts": [{"part": "Al vacancy", "site's depth under the top": 0.0}, {"part": "Ni vacancy", "site's depth under the top": 1.1}, {"part": "Al on Ni's site", "site's depth under the top": 1.1}, {"part": "Ni adatom", "height over the top": -3.42, "straight beneath": "no atom", "neighbours": {"Al": "5 at 2.43 to 2.46, 1 at 2.53, 1 at 2.55, 1 at 2.60", "Ni": "1 at 2.77, 2 at 2.79, 1 at 2.88, 1 at 2.91"}}], "the parts' distances from each other, from an antisite's lattice site": [5.71, 2.3, 4.55, 4.87, 3.82, 3.01], "other atoms far off any site, with that distance": [["Al", 0.82], ["Al", 0.77], ["Al", 0.65]]}}, {"form": 4, "energy, eV": {"r²SCAN": 1.35, "PBEsol": 1.21, "RPBE": 1.04}, "in r²SCAN": {"parts": [{"part": "Al vacancy", "site's depth under the top": 0.0}, {"part": "Al vacancy", "site's depth under the top": 0.0}, {"part": "Al on Ni's site", "site's depth under the top": 1.1}, {"part": "Al on Ni's site", "site's depth under the top": 1.1}, {"part": "Ni on Al's site", "site's depth under the top": 1.1}, {"part": "Al adatom", "height over the top": 0.1, "straight beneath": "no atom", "neighbours": {"Ni": "1 at 2.34, 1 at 2.72", "Al": "1 at 2.60, 1 at 2.72, 1 at 2.78, 2 at 2.87, 1 at 2.99"}}], "the parts' distances from each other, from an antisite's lattice site": [4.87, 2.3, 5.03, 3.07, 4.19, 5.71, 2.3, 3.62, 4.24, 4.87, 2.43, 3.33, 2.43, 2.79, 1.9], "other atoms far off any site, with that distance": [["Ni", 0.64]]}}], "hops, with energies likewise": [{"hop": 1, "from form": 1, "to form": 2, "moves": ["Al goes 0.95 Å, from Ni's site to Al's site", "Al goes 0.78 Å"], "saddle, eV": {"r²SCAN": 0.08, "PBEsol": 0.0, "RPBE": 0.07}, "note": "Its highest point is an end."}, {"hop": 2, "from form": 3, "to form": 4, "moves": ["Al goes 1.89 Å, from Al's site to off the sites", "Ni goes 1.77 Å, from off the sites to Al's site", "Al goes 1.32 Å, from Al's site to Ni's site", "Al goes 1.02 Å"], "saddle, eV": {"r²SCAN": 1.72, "PBEsol": 1.51, "RPBE": 1.35}}, {"hop": 3, "from form": 3, "to form": 1, "moves": ["Ni goes 3.03 Å, from off the sites to Ni's site", "Al goes 1.52 Å, from Ni's site to Al's site", "Al goes 1.04 Å, from Al's site to Ni's site"], "saddle, eV": {"r²SCAN": 2.1, "PBEsol": 1.85, "RPBE": 1.72}}, {"hop": 4, "from form": 1, "to form": 1, "moves": ["Ni goes 3.96 Å, from Ni's site to Ni's site", "Al goes 1.73 Å, from Al's site to Ni's site", "Al swings aside and back", "Al goes 1.63 Å, from Ni's site to Al's site"], "saddle, eV": {"r²SCAN": 2.35, "PBEsol": 2.25, "RPBE": 1.88}, "r²SCAN Vineyard prefactor from form 1, THz": 170.0}, {"hop": 5, "from form": 2, "to form": 4, "moves": ["Ni goes 2.75 Å, from Ni's site to Al's site", "Al goes 1.93 Å, from Al's site to off the sites", "Al goes 2.02 Å, from Al's site to Ni's site", "Al swings aside and back", "Al goes 1.1 Å, from Al's site to Ni's site"], "saddle, eV": {"r²SCAN": 2.69, "PBEsol": 2.43, "RPBE": 2.31}, "r²SCAN Vineyard prefactor from form 1, THz": 170.0, "note": "To within 0.15 Å, its saddle is also that of this hop in another orientation, and they share its rate in the diffusion."}], "directions": {"along [010]": {"the hops in one period of r²SCAN's route, each in some orientation and sense": [4], "limiting hop": {"r²SCAN": 4, "PBEsol": 4, "RPBE": 4}, "migration barrier, eV": {"r²SCAN": 2.35, "PBEsol": 2.25, "RPBE": 1.88, "spread": "0.46 eV, or 21% of their mean size"}, "each method's limiting saddle over the plain Ni vacancy on (10-10), eV": {"r²SCAN": 2.27, "PBEsol": 2.25, "RPBE": 1.81}, "activation energy, with its formation, eV": {"r²SCAN": 2.64, "PBEsol": 2.47, "spread": "0.17 eV, or 7% of their mean size"}, "rates": {"r²SCAN unstable mode, i THz": 2.3, "r²SCAN Vineyard prefactor from form 1, in the fixed cell, THz": 170.0, "prefactor in a method with another limiting hop or lowest form, from r²SCAN's vibrations of those, as used, THz": {"PBEsol": "none, so it takes r²SCAN's"}, "log10 of the passages over one such saddle each way, per second, over the number of defects in the lowest form": {"100 °C": {"r²SCAN": -17.5, "PBEsol": -16.2, "RPBE": -11.2, "spread": 6.3}, "300 °C": {"r²SCAN": -6.4, "PBEsol": -5.6, "RPBE": -2.3, "spread": 4.1}, "400 °C": {"r²SCAN": -3.3, "PBEsol": -2.7, "RPBE": 0.1, "spread": 3.4}}}, "log10 of the defect's own diffusion coefficient at 300 °C, in cm²/s": {"r²SCAN": -21.2, "PBEsol": -20.4, "RPBE": -17.1}, "log10 of δD, in cm³/s": {"100 °C": {"r²SCAN": -43.6, "PBEsol": -41.3, "spread": 2.3}, "300 °C": {"r²SCAN": -31.2, "PBEsol": -29.7, "spread": 1.5}, "400 °C": {"r²SCAN": -27.7, "PBEsol": -26.5, "spread": 1.2}}, "limiting saddle, in r²SCAN": {"moving atoms": [{"element": "Ni", "off the straight line": 0.77, "neighbours": {"Al": "1 at 2.31, 1 at 2.38, 1 at 2.56, 1 at 2.65", "Ni": "1 at 2.34"}}, {"element": "Al", "off the straight line": 0.82, "neighbours": {"Ni": "1 at 2.31, 1 at 2.56", "Al": "1 at 2.62, 1 at 2.64, 1 at 2.68, 1 at 2.74"}}, {"element": "Al", "off the straight line": 1.45, "neighbours": {"Ni": "1 at 2.23", "Al": "1 at 2.62, 1 at 3.08, 1 at 3.19, 1 at 3.30"}}, {"element": "Al", "off the straight line": 0.09, "neighbours": {"Al": "1 at 2.55, 1 at 2.65, 3 at 2.74", "Ni": "1 at 2.56, 1 at 2.67, 1 at 2.80"}}], "structure": {"elements, in order": "Al24Ni16Al40Ni23", "positions": [[2.003, 1.7115, 6.5], [0.0, 0.0, 7.6564], [10.015, -6.5778, 8.8129], [6.009, -3.1549, 6.5], [4.006, -4.8664, 7.6564], [6.009, -1.7114, 8.8129], [6.009, 1.7115, 6.5], [4.006, 0.0, 7.6564], [6.009, 3.155, 8.8129], [6.009, 6.5779, 6.5], [4.006, 4.8664, 7.6564], [14.021, -1.7114, 8.8129], [10.015, -3.1549, 6.5], [8.012, -4.8664, 7.6564], [10.015, -1.7114, 8.8129], [10.015, 1.7115, 6.5], [8.012, 0.0, 7.6564], [10.015, 3.155, 8.8129], [10.015, 6.5779, 6.5], [8.012, 4.8664, 7.6564], [2.003, -1.7114, 8.8129], [14.021, 1.7115, 6.5], [12.018, 0.0, 7.6564], [6.009, -6.5778, 8.8129], [10.015, -5.5775, 6.5], [2.003, 0.7111, 8.8129], [6.009, -0.7111, 6.5], [6.009, -4.1553, 8.8129], [6.009, 4.1553, 6.5], [6.009, 0.7111, 8.8129], [14.021, -0.7111, 6.5], [6.009, 5.5775, 8.8129], [10.015, -0.7111, 6.5], [10.015, -4.1553, 8.8129], [10.015, 4.1553, 6.5], [10.015, 0.7111, 8.8129], [2.003, -0.7111, 6.5], [10.015, 5.5775, 8.8129], [6.009, -5.5775, 6.5], [14.021, 0.7111, 8.8129], [8.0171, -8.0348, 9.943], [2.0035, -0.0317, 11.1354], [8.0443, -6.5855, 12.2218], [2.0207, 1.6276, 13.3891], [8.0159, 9.3766, 14.5237], [4.0064, -3.1727, 9.9593], [6.0087, -4.7969, 11.1812], [4.0552, -1.7731, 12.2428], [6.135, -3.1458, 13.4718], [10.8735, 4.0881, 15.3515], [3.9981, 1.6965, 9.9696], [6.0076, 0.0155, 11.1273], [4.0614, 3.1357, 12.2795], [6.0364, 1.7174, 13.4416], [4.0132, -0.3438, 14.5172], [12.0149, -3.171, 9.9693], [5.9828, 4.8981, 11.1314], [12.0598, -1.712, 12.2285], [6.007, 6.5883, 13.4538], [2.0279, 4.2593, 13.7397], [8.0251, -3.1615, 9.9274], [10.0524, -4.8408, 11.0811], [7.9963, -1.6965, 12.1728], [10.013, -2.9529, 13.3822], [5.2281, -5.4999, 14.239], [8.0114, 1.7038, 9.9368], [10.0199, 0.0104, 11.1202], [7.9425, 3.1539, 12.194], [9.9569, 1.7445, 13.3885], [8.0158, -0.3172, 14.4962], [8.0066, 6.5743, 9.933], [10.015, 4.9098, 11.0828], [7.9883, 8.0076, 12.2086], [10.0109, 6.5993, 13.387], [7.9459, 4.5764, 14.5192], [12.0221, 1.6962, 9.9317], [14.0226, 0.0233, 11.133], [11.9076, 3.1275, 12.1951], [14.0217, 1.7225, 13.4584], [12.0239, -0.2301, 14.5134], [7.9918, -5.5865, 9.9958], [8.0024, -8.9946, 12.3101], [4.0088, -0.733, 9.9605], [4.0163, -4.2067, 12.3902], [6.0182, -0.7026, 13.4478], [4.0118, 4.1435, 9.9564], [4.0124, 0.6925, 12.3041], [5.9873, 4.1507, 13.3827], [12.0234, -0.7266, 9.9547], [11.9557, -4.1749, 12.4102], [14.0221, -0.6937, 13.4563], [8.0106, -0.7092, 9.9378], [8.1182, -4.0991, 12.2433], [10.0274, -0.6187, 13.451], [8.0038, 4.1553, 9.9495], [8.0085, 0.7238, 12.2716], [9.9269, 4.1623, 13.3341], [8.008, 9.0238, 9.9528], [8.008, 5.6035, 12.2569], [2.0047, -0.7403, 13.4622], [12.0385, 4.151, 9.9719], [12.0182, 0.7374, 12.2818], [7.5232, -5.2963, 14.1582]]}}}, "across [010]": {"the hops in one period of r²SCAN's route, each in some orientation and sense": [5, 2, 3, 1], "limiting hop": {"r²SCAN": 5, "PBEsol": 5, "RPBE": 5}, "migration barrier, eV": {"r²SCAN": 2.69, "PBEsol": 2.43, "RPBE": 2.31, "spread": "0.38 eV, or 15% of their mean size"}, "each method's limiting saddle over the plain Ni vacancy on (10-10), eV": {"r²SCAN": 2.61, "PBEsol": 2.43, "RPBE": 2.24}, "activation energy, with its formation, eV": {"r²SCAN": 2.98, "PBEsol": 2.65, "spread": "0.34 eV, or 12% of their mean size"}, "rates": {"r²SCAN unstable mode, i THz": 2.3, "r²SCAN Vineyard prefactor from form 1, in the fixed cell, THz": 170.0, "prefactor in a method with another limiting hop or lowest form, from r²SCAN's vibrations of those, as used, THz": {"PBEsol": "none, so it takes r²SCAN's"}, "log10 of the passages over one such saddle each way, per second, over the number of defects in the lowest form": {"100 °C": {"r²SCAN": -22.1, "PBEsol": -18.6, "RPBE": -17.0, "spread": 5.1}, "300 °C": {"r²SCAN": -9.4, "PBEsol": -7.2, "RPBE": -6.1, "spread": 3.3}, "400 °C": {"r²SCAN": -5.9, "PBEsol": -4.0, "RPBE": -3.1, "spread": 2.8}}}, "log10 of the defect's own diffusion coefficient at 300 °C, in cm²/s": {"r²SCAN": -24.4, "PBEsol": -22.1, "RPBE": -21.0}, "log10 of δD, in cm³/s": {"100 °C": {"r²SCAN": -48.4, "PBEsol": -43.9, "spread": 4.5}, "300 °C": {"r²SCAN": -34.4, "PBEsol": -31.4, "spread": 3.0}, "400 °C": {"r²SCAN": -30.5, "PBEsol": -28.0, "spread": 2.5}}, "limiting saddle, in r²SCAN": {"moving atoms": [{"element": "Ni", "off the straight line": 0.42, "neighbours": {"Al": "1 at 2.23, 2 at 2.29, 1 at 2.47", "Ni": "2 at 2.52"}, "Bader charge": -1.85}, {"element": "Al", "off the straight line": 1.3, "neighbours": {"Ni": "1 at 2.23", "Al": "2 at 2.65, 2 at 3.08"}, "Bader charge": 0.52}, {"element": "Al", "off the straight line": 0.48, "neighbours": {"Ni": "1 at 2.29, 2 at 2.36", "Al": "1 at 2.84, 1 at 2.87"}, "Bader charge": 1.28}, {"element": "Al", "off the straight line": 0.47, "neighbours": {"Ni": "1 at 2.29, 2 at 2.36", "Al": "1 at 2.84, 1 at 2.87"}, "Bader charge": 1.28}, {"element": "Al", "off the straight line": 0.16, "neighbours": {"Ni": "2 at 2.38", "Al": "1 at 2.65, 1 at 2.72, 1 at 2.86, 1 at 3.04"}, "Bader charge": 0.8}], "structure": {"elements, in order": "Al24Ni16Al40Ni23", "positions": [[2.003, 1.7115, 6.5], [0.0, 0.0, 7.6564], [10.015, -6.5778, 8.8129], [6.009, -3.1549, 6.5], [4.006, -4.8664, 7.6564], [6.009, -1.7114, 8.8129], [6.009, 1.7115, 6.5], [4.006, 0.0, 7.6564], [6.009, 3.155, 8.8129], [6.009, 6.5779, 6.5], [4.006, 4.8664, 7.6564], [14.021, -1.7114, 8.8129], [10.015, -3.1549, 6.5], [8.012, -4.8664, 7.6564], [10.015, -1.7114, 8.8129], [10.015, 1.7115, 6.5], [8.012, 0.0, 7.6564], [10.015, 3.155, 8.8129], [10.015, 6.5779, 6.5], [8.012, 4.8664, 7.6564], [2.003, -1.7114, 8.8129], [14.021, 1.7115, 6.5], [12.018, 0.0, 7.6564], [6.009, -6.5778, 8.8129], [10.015, -5.5775, 6.5], [2.003, 0.7111, 8.8129], [6.009, -0.7111, 6.5], [6.009, -4.1553, 8.8129], [6.009, 4.1553, 6.5], [6.009, 0.7111, 8.8129], [14.021, -0.7111, 6.5], [6.009, 5.5775, 8.8129], [10.015, -0.7111, 6.5], [10.015, -4.1553, 8.8129], [10.015, 4.1553, 6.5], [10.015, 0.7111, 8.8129], [2.003, -0.7111, 6.5], [10.015, 5.5775, 8.8129], [6.009, -5.5775, 6.5], [14.021, 0.7111, 8.8129], [7.9954, -8.019, 9.9115], [2.003, 0.1229, 11.1694], [8.0436, -6.6428, 12.2759], [2.0029, 2.8166, 14.6204], [8.0345, 9.9117, 14.4382], [4.0009, -3.1576, 9.9567], [6.0063, -4.8601, 11.1328], [4.0389, -1.6909, 12.2646], [6.0333, -3.1166, 13.4494], [12.0473, 4.5245, 14.51], [4.0226, 1.7139, 9.9114], [6.057, -0.0235, 11.1121], [3.9747, 3.0902, 12.2756], [6.0768, 1.7691, 13.3586], [3.9832, 0.1791, 14.4381], [12.0222, -3.166, 9.9347], [6.0116, 4.8729, 11.1328], [11.9994, -1.7243, 12.2103], [5.9847, 6.6163, 13.4493], [3.8723, 4.6922, 14.4772], [8.0078, -3.166, 9.9346], [10.015, -4.792, 11.1758], [8.0306, -1.7243, 12.2103], [10.0149, -3.1313, 13.4619], [8.1459, -5.0401, 14.4771], [8.013, 1.7004, 9.9458], [10.015, 0.0097, 11.1278], [8.0303, 3.1602, 12.2015], [10.015, 1.7355, 13.4386], [8.0001, -0.335, 14.5018], [8.0171, 6.5753, 9.9567], [10.015, 4.8348, 11.113], [7.979, 8.042, 12.2646], [10.015, 6.5195, 13.3064], [7.9829, 4.5242, 14.5101], [12.017, 1.7003, 9.9458], [13.973, -0.0234, 11.1121], [11.9997, 3.1602, 12.2016], [13.9532, 1.7692, 13.3585], [12.0298, -0.3351, 14.5018], [8.0425, -5.5852, 9.9905], [7.9104, -9.0104, 12.153], [3.9926, -0.7225, 9.9711], [3.9978, -4.1181, 12.3015], [5.9626, -0.6692, 13.4771], [3.9755, 4.1476, 9.9906], [4.1076, 0.7225, 12.1529], [5.9637, 4.1994, 13.4426], [12.0069, -0.7206, 9.9414], [12.02, -4.1474, 12.2812], [14.0673, -0.6693, 13.477], [8.0231, -0.7206, 9.9414], [8.0099, -4.1473, 12.2809], [10.015, -0.6799, 13.4429], [8.0066, 4.156, 9.9473], [8.0273, 0.722, 12.291], [10.015, 4.1434, 13.4515], [8.0254, 9.0104, 9.971], [8.0202, 5.6147, 12.3016], [2.0027, 0.8752, 13.5226], [12.0234, 4.1559, 9.9473], [12.0026, 0.722, 12.291], [6.0544, -5.5334, 13.4426]]}}}}, "for reference, copper's vacancy on (111), calculated alike": {"migration barrier, eV": {"r²SCAN": 0.74, "PBEsol": 0.75, "RPBE": 0.63}, "activation energy, with its formation, eV": {"r²SCAN": 1.61, "PBEsol": 1.68, "RPBE": 1.35}}, "run_times": ["r²SCAN relaxation of the crystal, and its stresses in each functional, in the DFT code (5 atoms): 54 s on 16 vCPUs (AMD EPYC).", "r²SCAN relaxation of the clean face in the DFT code (13 atoms): 10 s on 16 vCPUs (AMD EPYC).", "r²SCAN relaxation (104 atoms): 22 s on 16 vCPUs (AMD EPYC).", "r²SCAN single point, with a search for lower electronic states, in the DFT code, 9 runs (103 to 104 atoms): 271 to 738 s each on 16 vCPUs (AMD EPYC, AMD EPYC 9R45, Intel Xeon, Intel Xeon 6975P-C).", "PBEsol single point, with a search for lower electronic states, in the DFT code (104 atoms): 13 s on one H100.", "RPBE single point, with a search for lower electronic states, in the DFT code (104 atoms): 14 s on one H100.", "r²SCAN vibrations in the DFT code (104 atoms): 55 s on one H100.", "search for forms and paths on a learned potential (103 atoms): 763 s on 16 vCPUs (AMD EPYC).", "r²SCAN single points on proposed structures in the DFT code (103 atoms): 14 s on one H100.", "r²SCAN relaxation, 7 runs (103 atoms): 11 to 16 s each on one H100.", "r²SCAN climbing-image elastic band in the DFT code, 6 runs (103 atoms): 249 to 1,804 s each on 16 vCPUs (AMD EPYC 9755, Intel Xeon, Intel Xeon 6975P-C, Intel Xeon Platinum 8488C).", "r²SCAN climbing-image elastic band in the DFT code, 3 runs (103 atoms): 27 to 44 s each on one H100.", "PBEsol single point, with a search for lower electronic states, in the DFT code, 8 runs (103 atoms): 75 to 290 s each on 16 vCPUs (AMD EPYC, AMD EPYC 9R45, Intel Xeon, Intel Xeon 6975P-C).", "RPBE single point, with a search for lower electronic states, in the DFT code, 8 runs (103 atoms): 118 to 290 s each on 16 vCPUs (AMD EPYC, AMD EPYC 9755, Intel Xeon 6975P-C).", "r²SCAN vibrations, for some of the atoms, in the DFT code, 11 runs (103 atoms): 94 to 144 s each on one H100."]}